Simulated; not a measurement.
{"formula": "Hf3ZrCo8", "space_group": "R3m", "property": "magnetocrystalline anisotropy and orbital moments", "method": {"name": "r²SCAN with spin–orbit coupling, in the projected form, by second variation, summed by tetrahedra, without the spins' canting", "program": "dft", "known_error": "On 20 ferromagnetic metals in our tests, given their measured structures and orders, it had the measured easy direction for 16 and the anisotropy constant within a factor of two for 10, but another order can reverse its sign. r²SCAN has no unique form for spins that can tilt. On 60 random magnets with small cells, in the DFT code but with smearing, older PAW data and coarser k-meshes, the spin–orbit part in its multicollinear form, which we trust less, differed from the projected form's by a median of 21%, and had the other sign for 6."}, "notes": ["The anisotropy field is 2K/M, the magnetic hardness is √(K/μ₀M²), and the bound on the energy product is for a coercivity as large as that field.", "With so heavy an element, second variation can be a third off a self-consistent result.", "The anisotropy is for 0 K, and includes the dipolar energy. We haven't tested the orbital moments against measurements.", "An element's sites are numbered as they come in the structure.", "The remaining notes are on the crystal's structure and ground state.", "r²SCAN puts the magnetic metals Cr, Fe and Co too low in energy beside many of their compounds, so one that has been made can seem unstable, most of all where that element is among its competing phases.", "r²SCAN can give a metal moments that are too large, or that the real one lacks, and can choose the wrong order."], "values": {"anisotropy_constant_MJ_per_m3": 0.25, "anisotropy_energy_meV_per_magnetic_atom": 0.032, "easy_axis": "c", "direction_is_clear_of_the_k_point_error": true, "anisotropy_field_T": 1.1, "magnetic_hardness_parameter": 0.96, "bound_on_the_energy_product_kJ_per_m3": 66, "spin_magnetisation_T": 0.58, "orbital_moments_μB": {"spins along c": {"Hf1": -0.015, "Hf2": -0.027, "Hf3": -0.033, "Zr": -0.032, "Co1": 0.107, "Co2": 0.117, "Co3": 0.076, "Co4": 0.073}, "spins along a": {"Hf1": -0.024, "Hf2": -0.033, "Hf3": -0.025, "Zr": -0.027, "Co1": 0.068, "Co2": 0.071, "Co3": 0.089, "Co4": 0.088}}}, "structure": {"cell": {"a": 4.882, "c": 23.92}, "sites": [["Hf", "3a", 0, 0, 0], ["Hf", "3a", 0, 0, 0.1248], ["Hf", "3a", 0, 0, 0.4996], ["Zr", "3a", 0, 0, 0.6248], ["Co", "3a", 0, 0, 0.3124], ["Co", "3a", 0, 0, 0.8123], ["Co", "9b", 0.1664, 0.8336, 0.3959], ["Co", "9b", 0.1667, 0.8333, 0.8953]], "relaxed_in": "r²SCAN", "starting_structure": "a calculated one from the Alexandria database"}, "ground_state": {"method": "r²SCAN", "program": "dft", "energy_above_hull_meV_per_atom": 32, "magnetic_order": "ferromagnetic"}, "notes_on_the_results": {"notes": ["Spin–orbit coupling is added to the collinear state by second variation. In r²SCAN the spin moments within atomic spheres are Hf1 −0.28, Hf2 −0.28, Hf3 −0.28, Zr −0.32, Co1 1.35, Co2 1.36, Co3 1.35, Co4 1.35 μB. The magnetic atoms are taken to be those of Co1, Co2, Co3 and Co4.", "The easy axis is c. Spins at right angles to it, along a, cost 0.0316 meV per magnetic atom more, so K = 0.246 MJ/m³, to within about 0.018 from the k-points and how they are summed.", "In meV per magnetic atom, the energy along a less that along c is made of +0.0324 from spin–orbit coupling in second variation with smearing, −0.0007 from removing the smearing and +0.0000 from the dipolar fields between the atoms (without a sample's shape). Half the change in each element's spin–orbit energy is Hf +0.0419, Zr −0.0113, Co +0.0002. That splits what two elements cause together equally between them, and would add up to the first part if second order were exact.", "Orbital moments are means over a site's atoms, projected on orthogonalised (Löwdin) atomic orbitals, in second variation, and positive where parallel to the atom's spin.", "The dipolar part is summed over the spin density of the run without spin–orbit coupling. It leaves out each atom's field on itself, taking an atom to be all the points that lie nearest to it.", "In its projected form, r²SCAN sees the spin density only along the direction that is being tested, so a tilt of the spins away from that direction has no exchange field. Symmetry lets the spins cant when they lie along some of these directions. The projected form leaves out the energy of that canting, which can exceed the whole anisotropy, and reverse its sign.", "The finest k-mesh has 6,912 points. The directions' energies are summed on it by tetrahedra, which have no smearing but converge more slowly with the k-mesh. The density, the spin and orbital moments and the elements' shares have a Gaussian smearing of 0.1 eV. The PAW data and the cutoff, of 561 eV, are the defaults of the DFT code."]}, "run_times": {"this_property": ["r²SCAN single point (12 atoms, 256 k-points, spin-polarised): 92 s on 8 vCPUs (Intel Xeon).", "NumPy and SciPy, dipolar sum over the spin density: 10 s on 8 vCPUs (Intel Xeon).", "r²SCAN single point with force-theorem magnetic anisotropy, continued from the converged state, 2 runs (12 atoms, 256 k-points, spin-polarised): 13 min (2,048-point k-mesh for the non-self-consistent bands) and 31 min (6,912-point k-mesh for the non-self-consistent bands) on 8 vCPUs (Intel Xeon).", "Together these used 6.0 vCPU-hours."]}}